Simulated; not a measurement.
{"formula": "Ba2YTaO6", "space_group": "Fm-3m", "property": "self-trapping of a carrier as a small polaron", "of": {"carrier": "electron"}, "method": {"name": "r²SCAN supercell at one k-point, searched from several distortions in PBEsol, with the carrier's self-interaction avoided by taking its energy from an orbital of the distorted, neutral cell and its forces from a run with a twentieth of it, and corrected for the cell's size", "program": "VASP 6.6.1, with our DFT code for the permittivities, and pydefect 0.10.1 for the correction", "known_error": "In 34 cases in oxides and halides, of which only three were free holes, it agreed with measurement on whether a carrier traps itself."}, "notes": ["A starting distortion around a single atom was calculated for Ta and Y, and for no other element.", "The values leave out spin–orbit coupling.", "The remaining notes are on the crystal's structure and ground state.", "In a wide-gap oxide of Ti, V, Nb, Ta, Mo or W, the gap in r²SCAN is typically 0 to 15% below the measured edge of absorption, by our tests."], "caution": "Some of these results are doubtful; see the notes after them.", "structure": {"cell": {"a": 8.458}, "sites": [["Ba", "8c", 0.25, 0.25, 0.25], ["Y", "4a", 0, 0, 0], ["Ta", "4b", 0.5, 0.5, 0.5], ["O", "24e", 0.2643, 0, 0]], "relaxed_in": "r²SCAN", "starting_structure": "a calculated one from the Materials Project"}, "values": {"trapping_energy_eV": 0.0}, "ground_state": {"method": "r²SCAN", "program": "our DFT code", "energy_above_hull_meV_per_atom": 0, "magnetic_order": "none"}, "notes_on_the_results": {"notes": ["The perfect crystal gains by a distortion that a defect or a carrier set off in another calculation, so it is probably unstable at 0 K, and these numbers are for the undistorted form.", "The supercell has 60 atoms, and its images lie 10.4 Å apart. In that cell, at one mean-value k-point, away from Γ, VASP relaxed two starting distortions with PBEsol, and then with r²SCAN the lowest that stayed localised and the likeliest that didn't. In r²SCAN, at that k-point, the undistorted cell's lowest empty orbital is 59% on Ta, 23% on Y, 10% on Ba and 8% on O, counting only what lies within spheres about the atoms, which would miss much of it if it is s-like.", "No self-trapped electron was found. Held on a single Ta (one with 6 O neighbours), it costs 0.03 eV more than a free electron at the conduction-band bottom, and is on the verge of spreading out. So the trapping energy is given as 0, though that cost is within this method's error. A large polaron, wider than the cell, isn't ruled out.", "Another form of this crystal is 1 meV per atom lower, so this one may be unstable to a distortion that this supercell can't hold."]}, "run_times": {"this_property": ["Our DFT code, r²SCAN DFPT Γ-point phonons, permittivity and Born charges with their ground state (10 atoms, 4×4×4 k-mesh, further k-points of its own for the field's response): 40 s on 4 vCPUs (Intel Xeon).", "pydefect, finite-size charge corrections, 3 runs: 2 to 3 s each on 4 vCPUs (AMD EPYC), summing to 8 s."]}}